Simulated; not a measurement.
{"formula": "InSnSb", "space_group": "Cm", "property": "relaxed structure and formation energy", "method": {"name": "r²SCAN+rVV10", "program": "dft"}, "notes": ["A learned potential took the relaxation's first steps, and DFT finished it. No distortion of lower symmetry was looked for, except any that an order of spins or orbitals brings, so the crystal may be unstable against one.", "The values with spin–orbit coupling rest on a further run, with no atom moved. All the others leave it out.", "The hull is built from a list of measured and predicted phases of these elements, in the same method. Most of those were relaxed by a learned potential and then loosely by DFT, which in a few left the potential's cell as it was.", "The states at the Fermi level are averaged over about 0.1 eV.", "A label such as In1 counts that element's sites, in the structure's order.", "The formation energy is relative to fcc In, grey Sn and rhombohedral Sb.", "Our list of phases has no other structure of this formula, so none was compared."], "structure": {"cell": {"a": 6.668, "b": 5.902, "c": 8.603, "beta": 104.01}, "sites": [["In", "2a", 0, 0, 0], ["In", "2a", 0.0835, 0, 0.5999], ["Sn", "2a", 0.3408, 0, 0.3398], ["Sn", "2a", 0.4362, 0, 0.9349], ["Sb", "2a", 0.6546, 0, 0.6736], ["Sb", "2a", 0.763, 0, 0.2632]], "relaxed_in": "r²SCAN+rVV10", "before_relaxation": {"source": "a calculated one from the Alexandria database", "space_group": "Cm", "cell": {"a": 6.794, "b": 5.958, "c": 8.702, "beta": 104.36}, "sites": [["In", "2a", 0, 0, 0], ["In", "2a", 0.0749, 0, 0.5899], ["Sn", "2a", 0.3406, 0, 0.3363], ["Sn", "2a", 0.4252, 0, 0.9219], ["Sb", "2a", 0.6538, 0, 0.6695], ["Sb", "2a", 0.7549, 0, 0.2557]]}}, "values": {"formation_energy_eV_per_atom": 0.003, "energy_above_hull_meV_per_atom": 137, "cohesive_energy_eV_per_atom": 2.97, "band_gap_eV": 0.0, "states_at_fermi_level_per_eV_per_atom": 0.38, "unenhanced_sommerfeld_coefficient_mJ_per_K2_per_mol_of_atoms": 0.89, "density_g_per_cm3": 7.18, "volume_Å3_per_atom": 27.38, "magnetic_order": "none", "formation_energy_with_spin_orbit_eV_per_atom": 0.003, "band_gap_with_spin_orbit_eV": 0.0, "states_at_fermi_level_with_spin_orbit_per_eV_per_atom": 0.38, "dimensions_of_bonding": 3, "is_polar": true, "nearest_neighbours_Å": {"Sn–Sb": 2.96, "In–Sn": 3.01, "In–Sb": 3.03}, "neighbours": {"In1": "5 Sn (4 at 3.01 to 3.24 and 1 at 3.66 Å), 2 Sb at 3.06 and 3.17 Å and 1 In at 3.62 Å", "In2": "5 Sb (4 at 3.03 to 3.16 and 1 at 3.71 Å), 2 Sn at 3.13 and 3.25 Å and 1 In at 3.62 Å", "Sn1": "4 Sb (3 at 3.04 and 1 at 3.12 Å) and 2 In at 3.13 and 3.24 Å", "Sn2": "2 Sb at 2.96 and 3.12 Å and 5 In (4 at 3.01 to 3.25 and 1 at 3.66 Å)", "Sb1": "2 Sn at 2.96 and 3.12 Å and 5 In (4 at 3.03 to 3.17 and 1 at 3.71 Å)", "Sb2": "4 Sn (3 at 3.04 and 1 at 3.12 Å) and 2 In at 3.06 and 3.16 Å"}, "shortest_distances_of_other_pairs_Å": {"Sn–Sn": 3.69, "Sb–Sb": 3.77}, "lowest_mixture_of_other_formulas": [{"formula": "InSb", "space_group": "F-43m", "share_of_atoms": 0.667, "formation_energy_eV_per_atom": -0.201, "structure_is_from": "the Materials Project"}, {"formula": "Sn", "share_of_atoms": 0.333}], "energy_above_that_mixture_meV_per_atom": 137}, "notes_on_the_results": {"notes": ["No moments survive from a start with parallel spins."], "on_the_method": {"known_error": "On compounds with a large volume per atom in our tests, it missed measured formation enthalpies by 0.06 eV per atom and volumes by 1.7% on average. Its competing phases and elements may have used any of our builds. Put on one zero, their energies agreed within 0.13 meV per atom in nine of ten, but about one magnetic run in fifty ended in another state."}}, "run_times": {"relaxation_and_ground_state": ["The learned potential PET-MAD, first guess at the structure, which DFT may not use (6 atoms): 10 s on 4 vCPUs (Intel Xeon).", "r²SCAN+rVV10 single point, 3 runs (6 atoms): from 18 s (192 k-points, spin-polarised, light settings) to 44 s (50 k-points, spin-polarised) on 4 vCPUs, summing to 91 s.", "r²SCAN+rVV10 single point (6 atoms, 605 k-points): 10 s on 16 vCPUs (AMD EPYC).", "r²SCAN+rVV10 relaxation, 2 runs (6 atoms): 21 s (243 k-points, 7 steps) and 26 s (605 k-points, 6 steps) on 16 vCPUs (AMD EPYC).", "r²SCAN+rVV10 single point with band energies (6 atoms, 288 k-points, bands at 396 k-points): 13 s on 16 vCPUs (AMD EPYC).", "r²SCAN+rVV10 single point with density of states (6 atoms, 128 k-points, 1,024-point k-mesh for the density of states): 14 s on 16 vCPUs (AMD EPYC).", "r²SCAN+rVV10+SOC single point with density of states (6 atoms, 128 k-points, 1,024-point k-mesh for the density of states): 32 s on 16 vCPUs (AMD EPYC).", "Together these used 38 vCPU-minutes."]}}